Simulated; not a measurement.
{"formula": "Y4In2O", "space_group": "P2_1/m", "property": "surface energy and work function", "of": {"face": "(1 0 -1)", "termination": "O, with Y at 0.54 Å beneath it as cut"}, "method": {"name": "r²SCAN on a slab", "program": "dft", "known_error": "In our r²SCAN tests on four faces of Fe and Ni, work functions were 0.25 to 1.0 eV too low, and Fe's mean surface energy matched measurement; other magnets' are untested."}, "notes": ["The slab was started in the crystal's magnetic order, and no other was tried at the face.", "The surface stress is rough: in our test on one face of a metal, it went from 0.8 to 1.9 N/m with the mesh and the thickness.", "The cut breaks 9.7 Y–In (3.11 to 3.37 Å), 6.4 Y–Y (3.62 Å) and 3.2 Y–O (2.21 Å) bonds per nm², for the two new faces together.", "The slab is bare and stoichiometric. A learned potential (PET-OMat) chose its cut and starting positions, from which r²SCAN relaxed it. A reconstruction may have been missed, and no other thickness was tried."], "caution": "The crystal's structure or ground state is in some doubt; see the notes after the results.", "structure": {"cell": {"a": 6.37, "b": 6.851, "c": 9.068, "beta": 110.67}, "sites": [["Y", "2e", 0.0807, 0.25, 0.3513], ["Y", "2e", 0.1311, 0.25, 0.9497], ["Y", "4f", 0.464, 0.5024, 0.7236], ["In", "2e", 0.6926, 0.25, 0.0268], ["In", "2e", 0.8115, 0.25, 0.5873], ["O", "2e", 0.2984, 0.25, 0.208]], "relaxed_in": "r²SCAN", "starting_structure": "a calculated one from the Alexandria database", "slab": {"atoms": 28, "thickness_A": 11.9, "surface_cell": {"a": 6.85, "b": 9.06, "gamma": 90.0}}}, "values": {"surface_energy_J_per_m2": 0.82, "work_function_eV": 3.48, "tensile_surface_stress_averaged_over_directions_N_per_m": 1.1, "outer_atoms_move_out_from_slab_middle_A": {"O": -0.18}}, "ground_state": {"method": "r²SCAN", "program": "dft", "energy_above_hull_meV_per_atom": 40, "magnetic_order": "ferromagnetic", "kind_of_order_is_decided_in_this_method": false}, "notes_on_the_results": {"notes": ["Another cut of this face gives 0.89 J/m².", "The remaining notes are on the crystal's structure and ground state.", "The magnetic order is undecided, since a rougher run with opposed spins, which are slight within the atomic spheres, ended near or below parallel spins and wasn't followed up. DFT often gives a metal weak moments that the real one lacks, so this one's may not be real."]}, "run_times": {"this_property": ["The learned potential PET-OMat, first guess at the structure, which DFT may not use (14 atoms): 11 s on 4 vCPUs (AMD EPYC).", "The learned potential PET-OMat, screening and relaxations of candidate slabs, 3 runs (at most 96 atoms): from 45 s (1 face) to 3.0 min (14 faces) on 16 vCPUs, summing to 5.3 min.", "r²SCAN relaxation in a fixed cell, 5 runs (28 atoms, spin-polarised, cell with vacuum): from 2.3 min (24 k-points, 6 steps) to 5.3 min (24 k-points, 7 steps) on 16 vCPUs (AMD EPYC), summing to 18 min.", "r²SCAN single point, 8 runs (spin-polarised): from 87 s (14 atoms, 528 k-points) to 8.3 min (28 atoms, 54 k-points, cell with vacuum) on 16 vCPUs (AMD EPYC), summing to 24 min.", "Together these used 13 vCPU-hours.", "These runs were for 5 cuts of its faces together."]}}